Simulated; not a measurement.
{"formula": "ZnCrPuO6", "space_group": "P-31c", "property": "refractive index and optical absorption", "method": {"name": "r²SCAN by independent particles, moved to HSE06's gap, without excitons, local fields, phonons or spin–orbit coupling", "program": "dft", "known_error": "We have no test on magnets, and in our tests on 54 other crystals with direct gaps over 1.2 eV, it missed the refractive index measured below the gap by 3% on average."}, "notes": ["Spin–orbit coupling, which is left out, splits a partly filled f shell, and may change the gap and this spectrum markedly.", "HSE06 can hold up moments and open a false gap in a compound that is really a metal, as many with one d electron or a mixed valence are.", "The onsets share the error of HSE06's gap. We have no test on such magnets, and in our tests on four magnetic dioxides of actinides HSE06 missed the measured gap by 0.3 eV on average.", "The remaining notes are on the crystal's structure and ground state.", "A partly filled 5f shell has several states in r²SCAN, and a calculation can end in one that is up to 0.1 eV per atom above the lowest, with another gap and another ranking of the magnetic orders.", "r²SCAN puts the filled 5f levels of plutonium too high and the empty ones too low, so the real gap may be much wider than r²SCAN's, as it was by 1.5 to 2 eV in our tests of three dioxides.", "r²SCAN can choose the wrong magnetic order, or give one to a crystal that really has none."], "caution": "Some of these results are doubtful; see the notes after them.", "structure": {"cell": {"a": 5.138, "c": 8.925}, "sites": [["Zn", "2b", 0, 0, 0], ["Cr", "2c", "1/3", "2/3", 0.25], ["Pu", "2d", "2/3", "1/3", 0.25], ["O", "12i", 0.0118, 0.3506, 0.1323]], "relaxed_in": "r²SCAN", "starting_structure": "a calculated one from the Alexandria database"}, "values": {"refractive_index_at_long_wavelengths": 2.8, "electronic_permittivity": 7.81, "refractive_index_at_589_nm": 2.77, "refractive_index_at_589_nm_by_polarisation": {"across c": 2.99, "along c": 2.24}, "birefringence_at_long_wavelengths": 0.6, "birefringence_at_589_nm": 0.759, "abbe_number": null, "onset_of_direct_absorption_at_1_per_μm_eV": 1.78, "onset_above_band_gap_eV": 0.05, "onset_of_direct_absorption_at_10_per_μm_eV": 1.82, "direct_absorption_at_589_nm_per_μm": 24, "efficiency_of_an_ideal_solar_cell_0.5_μm_thick_by_direct_absorption_percent": 26.2}, "ground_state": {"method": "r²SCAN", "program": "dft", "energy_above_hull_meV_per_atom": 224, "magnetic_order": "ferromagnetic"}, "notes_on_the_results": {"notes": ["Every transition is moved up by 1.19 eV, which makes the least direct gap 1.75 eV, as in HSE06. The band gap in HSE06 is 1.72 eV, and without phonons nothing is absorbed between the two.", "The transition across r²SCAN's least direct gap, at Γ, is forbidden or nearly so: its Kane energy 2|p|²/m is under 0.01 eV. The first transition at that point whose mean Kane energy is 1 eV or more lies 3.06 eV higher. But absorption is strong just above that gap, so the transition across the least direct gap doesn't describe the edge.", "The polarisations' onsets lie close together: their spread, from where one reaches 1 per μm to where all do, is 0.01 eV.", "Up to 9 eV, the mean ε₂, smoothed by 0.1 eV, has peaks of 8.3 at 2.0 eV, 6.7 at 3.2 eV, 7.0 at 6.1 eV and 6.5 at 7.6 eV.", "Light of 589 nm lies above the direct gap, so the index there is the real part of a complex one, which we haven't tested and which can change fast with the wavelength. The mean index doesn't rise from 656 nm to 486, where it is 3.94 and 1.89, so it has no Abbe number.", "Sunlight (AM1.5G) offers 21.8 mA/cm² above the band gap of 1.72 eV, of which a film 500 nm thick on a mirror, with no reflection at its front, absorbs 20.0. With only the radiative loss of a perfect absorber with that gap, a film's efficiency would be 26.2%. That is as uncertain as the absorption near the edge.", "The shift exceeds the gap that it corrects, so the strength of the absorption near the edge is uncertain. Where that absorption is strong, the index is uncertain too, even at long wavelengths. In a magnet one shift for all transitions is crude, and those within an ion's own shell, which colour many such crystals, are missing. With Pu, spin–orbit coupling could lower the edge by anything from almost nothing to about 1.2 eV, and no value from this spectrum is corrected for that. If p, d or f levels of Pu form a band edge, spin–orbit coupling mixes them, which can brighten a weak or forbidden transition, though not one that parity forbids. r²SCAN misplaces the f levels of Pu, so the transitions from or to them are unreliable.", "The remaining notes are on the crystal's structure and ground state.", "The ground state's moments on plutonium are the spins alone, without the orbital moments that spin–orbit coupling brings. The real moments on plutonium, and their order, may be quite different, or they may vanish."]}, "run_times": {"this_property": ["HSE06 single point with band energies, 2 runs (18 atoms, 48 k-points, bands at 5 k-points, spin-polarised): 3.8 to 5.8 min each on 16 vCPUs (Intel Xeon).", "PBEsol+U single point, 2 runs (18 atoms, 18 k-points, spin-polarised): 21 s each on 4 vCPUs (Intel Xeon).", "PBEsol+U search for the lowest filling of the orbitals (18 atoms, 18 k-points, spin-polarised, light settings): 6.2 min on 4 vCPUs (Intel Xeon).", "r²SCAN single point with independent-particle optics, 2 runs (18 atoms, 384 k-points, spin-polarised): 38 s (1 k-point for the optics, 57 empty bands) and 8.1 min (82 empty bands, k·p interpolation between the k-points) on 16 vCPUs (Intel Xeon).", "Together these used 5.4 vCPU-hours."]}}